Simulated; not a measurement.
{"formula": "YOsH5", "space_group": "Cmcm", "property": "relaxed structure and formation energy", "method": {"name": "r²SCAN", "program": "dft", "known_error": "On compounds other than oxides and halides in our tests, it missed measured formation enthalpies by 0.06 eV per atom and volumes by 1.6% on average. Its competing phases and elements may have used any of our builds. Put on one zero, their energies agreed within 0.13 meV per atom in nine of ten, but about one magnetic run in fifty ended in another state."}, "notes": ["A learned potential took the relaxation's first steps, and DFT finished it. No distortion of lower symmetry was looked for, except any that an order of spins or orbitals brings, so the crystal may be unstable against one.", "The values with spin–orbit coupling rest on a further run, with no atom moved. All the others leave it out.", "The hull is built from a list of measured and predicted phases of these elements, in the same method. Most of those were relaxed by a learned potential and then loosely by DFT, which in a few left the potential's cell as it was.", "In our tests the cohesive energies of 22 transition metals missed by 0.4 eV per atom on average, and a compound carries its elements' errors in proportion.", "The formation energy leaves out zero-point energy, which matters with so much hydrogen.", "A label such as H1 counts that element's sites, in the structure's order.", "The formation energy is relative to hcp Y (ferromagnetic in r²SCAN, unlike the real metal; the moments lower that metal by about 40 meV per Y atom), hcp Os and H₂ molecules.", "Our list of phases has no other structure of this formula, so none was compared.", "The gap in r²SCAN is typically 20 to 30% too narrow, by our tests.", "With spin–orbit coupling a gap in r²SCAN is usually too narrow, so it needn't be nearer the real one than the gap without."], "values": {"formation_energy_eV_per_atom": -0.495, "energy_above_hull_meV_per_atom": 0, "cohesive_energy_eV_per_atom": 3.91, "band_gap_eV": 1.8, "gap_is_direct": false, "least_direct_gap_eV": 1.86, "density_g_per_cm3": 7.75, "volume_Å3_per_atom": 8.7, "magnetic_order": "none", "formation_energy_with_spin_orbit_eV_per_atom": -0.488, "band_gap_with_spin_orbit_eV": 1.66, "least_direct_gap_with_spin_orbit_eV": 1.77, "dimensions_of_bonding": 3, "is_polar": false, "nearest_neighbours_Å": {"Os–H": 1.69, "Y–H": 2.27}, "neighbours": {"Y": "14 H (10 at 2.27 to 2.44 and 4 at 2.93 Å) and 6 Os (2 at 3.15 and 4 at 3.17 Å)", "Os": "6 H (4 at 1.69 and 2 at 1.79 Å), 2 Os at 3.07 Å and 6 Y (2 at 3.15 and 4 at 3.17 Å) [OsH₆ octahedron, angles 83 to 97°]", "H1": "2 Os at 1.79 Å (118° apart) and 2 Y at 2.44 Å", "H2": "1 Os at 1.69 Å and 3 Y (1 at 2.27, 1 at 2.40 and 1 at 2.93 Å)"}, "lowest_mixture_of_other_formulas": [{"formula": "YH3", "space_group": "P6_3cm", "share_of_atoms": 0.571, "formation_energy_eV_per_atom": -0.714, "structure_is_from": "the Materials Project"}, {"formula": "H2", "share_of_atoms": 0.286}, {"formula": "Os", "share_of_atoms": 0.143}], "energy_above_that_mixture_meV_per_atom": -87}, "structure": {"cell": {"a": 4.774, "b": 8.319, "c": 6.135}, "sites": [["Y", "4c", 0, 0.3309, 0.25], ["Os", "4a", 0, 0, 0], ["H", "4c", 0, 0.8894, 0.25], ["H", "16h", 0.2373, 0.3737, 0.5662]], "relaxed_in": "r²SCAN", "before_relaxation": {"source": "a guess, made by putting other elements into another crystal's structure, and relaxing or resizing it with learned potentials", "space_group": "Cmcm", "cell": {"a": 4.812, "b": 8.324, "c": 6.145}, "sites": [["Y", "4c", 0, 0.332, 0.25], ["Os", "4a", 0, 0, 0], ["H", "4c", 0, 0.8901, 0.25], ["H", "16h", 0.2394, 0.3732, 0.5663]]}}, "notes_on_the_results": {"notes": ["Through its 14 H, Y shares faces with 2 Y and 4 Os, edges with 8 Y and 2 Os, and corners with 2 Y. Through its 6 H, Os shares faces with 4 Y, edges with 2 Y, and corners with 2 Os (Os–H–Os 118°).", "The relaxed crystal is itself among the listed phases, one built by analogy with a form of TmOsH₅.", "No moments survive from a start with parallel spins.", "The band gap is indirect, from the zone-boundary point k = (0.5, 0.5, 0) to a point near k = (0.21, 0.02, 0.31). The least direct gap lies at a point near k = (0.01, 0.03, 0.27). Here k is in the reciprocal axes of the conventional cell."]}, "run_times": {"relaxation_and_ground_state": ["The learned potential PET-MAD, first guess at the structure, which DFT may not use (14 atoms): 12 s on 4 vCPUs (AMD EPYC).", "r²SCAN single point, 3 runs (14 atoms): from 6 s (48 k-points) to 10 s (72 k-points, spin-polarised) on 4 vCPUs (Intel Xeon), summing to 25 s.", "r²SCAN relaxation (14 atoms, 72 k-points, 8 steps): 14 s on 4 vCPUs (Intel Xeon).", "r²SCAN single point with band energies, 3 runs (14 atoms, 90 k-points): from 8 s (bands at 34 k-points) to 10 s (bands at 30 k-points) on 4 vCPUs (Intel Xeon), summing to 28 s.", "r²SCAN+SOC single point with band energies, 2 runs (14 atoms, 48 k-points): 6 s (bands at 14 k-points) and 7 s (with a search for the band edges over many further k-points) on 16 vCPUs (Intel Xeon).", "Together these used 8.7 vCPU-minutes."]}}